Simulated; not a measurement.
{"formula": "Mg3Ti2O7", "space_group": "Cmc2_1", "property": "lattice thermal conductivity", "of": {"temperature_K": 300}, "method": {"name": "the phonons' Boltzmann equation with three-phonon, four-phonon and isotope scattering, and wave-like tunnelling between branches, on forces from r²SCAN", "program": "The DFT code, phono3py 4.13 and FourPhonon 1.3, with our own scripts for the force constants", "known_error": "In our test of r²SCAN near 300 K on 44 crystals that are bonded in three dimensions, it lay typically 13% above single crystals' measured values and 50% above polycrystals', and one in ten was off by a factor of 2."}, "notes": ["The crystal is taken as perfectly ordered, and any mixing of its elements on one kind of site, as in a solid solution, would usually lower the conductivity, and greatly if their masses differ widely.", "The conductivity is a mean over directions, for the perfect lattice as it is at 0 K, whether or not that survives to this temperature.", "The force constants were fitted to the forces in 70 randomly displaced supercells, with Born charges found by perturbation theory with r²SCAN.", "The strongest bonds set the cubic forces' share, which says little of a loosely held atom.", "The carriers' medians are weighted by the heat that each mode carries, and that of the free path needn't be the product of the other two. These medians follow whichever modes still carry the heat, so more scattering can raise them.", "Branches are counted from the lowest at each wavevector.", "The phonons' mesh has 294 wavevectors, and a listed mode's share of the heat is that of all its equivalent wavevectors together. The modes nearest Γ also stand for the longer waves that the mesh misses, so their shares, and those of the lowest frequencies, depend on the mesh.", "Tunnelling between branches is in the conductivity, and is left out of the shares of the heat and of the medians.", "The grains' walls are taken to scatter every phonon. The values by axis within one grain have the bulk crystal's tunnelling.", "An element's sites are numbered in the order in which the structure lists them.", "Wavevectors q are in the reciprocal axes of the conventional cell.", "The remaining notes are on the crystal's structure and ground state.", "In a wide-gap oxide of Ti, V, Nb, Ta, Mo or W, the gap in r²SCAN is typically 0 to 15% below the measured edge of absorption, by our tests."], "values": {"conductivity_W_per_m_K": 3.8, "conductivity_by_axis_W_per_m_K": {"a": 3.7, "b": 4.1, "c": 3.7}, "isotopically_pure_conductivity_W_per_m_K": 3.8, "conductivity_in_100_nm_grains_W_per_m_K": 3.1, "conductivity_by_axis_within_one_100_nm_grain_W_per_m_K": {"a": 2.6, "b": 3.4, "c": 3.2}, "frequency_below_which_heat_is_carried_in_100_nm_grains_cm-1": {"50%": 93, "90%": 329}, "percent_of_heat_by_the_lowest_three_branches_in_100_nm_grains": 59, "lattice_thermal_diffusivity_mm2_per_s": 1.2, "isochoric_heat_capacity_MJ_per_m3_K": 3.07, "heat_carriers": {"median_free_path_nm": 22, "median_speed_km_per_s": 4.2, "median_lifetime_ps": 5.3, "percent_of_heat_capacity_that_carries_half_the_heat": 0.37}, "frequency_below_which_heat_is_carried_cm-1": {"50%": 75, "90%": 295}, "percent_of_heat_by_frequency_cm-1": {"0 to 50": 25, "50 to 100": 41, "100 to 150": 10, "150 to 200": 6, "200 to 250": 4, "250 to 300": 4, "300 to 350": 4, "350 to 400": 2, "over 400": 4}, "percent_of_heat_by_branch": {"1": 21, "2": 34, "3": 15, "4": 4, "5": 2, "6": 1, "7 to 72": 23}, "modes_that_carry_the_most_heat": [{"branch": 2, "at": "q = (1/3, 0, 0)", "equivalent_wavevectors": 2, "frequency_cm-1": 31, "speed_km_per_s": 4.9, "lifetime_ps": 51, "percent_of_heat": 6.4}, {"branch": 2, "at": "q = (0, 1/7, 0)", "equivalent_wavevectors": 2, "frequency_cm-1": 48, "speed_km_per_s": 5.0, "lifetime_ps": 27, "percent_of_heat": 6.0}, {"branch": 3, "at": "q = (1/3, 0, 0)", "equivalent_wavevectors": 2, "frequency_cm-1": 56, "speed_km_per_s": 8.7, "lifetime_ps": 15, "percent_of_heat": 5.9}, {"branch": 3, "at": "q = (0, 0, 1/7)", "equivalent_wavevectors": 2, "frequency_cm-1": 84, "speed_km_per_s": 8.7, "lifetime_ps": 6.5, "percent_of_heat": 4.2}, {"branch": 1, "at": "q = (1/3, 0, 0)", "equivalent_wavevectors": 2, "frequency_cm-1": 30, "speed_km_per_s": 4.7, "lifetime_ps": 34, "percent_of_heat": 3.9}, {"branch": 2, "at": "q = (1/3, 1/7, 1/7)", "equivalent_wavevectors": 8, "frequency_cm-1": 70, "speed_km_per_s": 4.4, "lifetime_ps": 6.8, "percent_of_heat": 3.2}, {"branch": 2, "at": "q = (0, 0, 1/7)", "equivalent_wavevectors": 2, "frequency_cm-1": 40, "speed_km_per_s": 4.2, "lifetime_ps": 20, "percent_of_heat": 3.1}, {"branch": 1, "at": "q = (0, 1/7, 1/7)", "equivalent_wavevectors": 4, "frequency_cm-1": 62, "speed_km_per_s": 4.4, "lifetime_ps": 9.5, "percent_of_heat": 2.6}], "heat_capacity_weighted_anharmonic_linewidth_percent_of_frequency": 3.2, "cubic_forces_at_classical_thermal_displacements_percent_of_harmonic": 14, "four_phonon_percent_of_heat_carrying_phonons_scattering": 11, "tunnelling_percent_of_conductivity": 28}, "structure": {"cell": {"a": 17.729, "b": 5.131, "c": 5.316}, "sites": [["Mg", "4a", 0, 0.2411, 0], ["Mg", "8b", 0.1945, 0.2566, 0.1171], ["Ti", "8b", 0.1061, 0.2579, 0.5587], ["O", "4a", 0, 0.1358, 0.6073], ["O", "8b", 0.0798, 0.422, 0.2179], ["O", "8b", 0.1324, 0.0626, 0.8476], ["O", "8b", 0.2062, 0.3721, 0.4913]], "relaxed_in": "r²SCAN", "starting_structure": "a calculated one from the Alexandria database"}, "ground_state": {"method": "r²SCAN", "program": "dft", "energy_above_hull_meV_per_atom": 72, "magnetic_order": "none"}, "notes_on_the_results": {"notes": ["The conductivity would be 10% higher without four-phonon scattering, and unchanged in the relaxation-time approximation.", "Our own correction for the longest sound waves, which phono3py's mesh samples poorly, gives 13% of the conductivity.", "Tunnelling isn't calculated again for the mean values without four-phonon scattering, with one isotope of each element and in grains, but is held at 1.1 W/(m K).", "By the fitted force constants, the lowest optical mode at Γ is 75 cm⁻¹, with 64% of its kinetic energy on O (37% on O3 and 21% on O2), 22% on Mg (12% on Mg1) and 14% on Ti; and the lowest mode of the waves that double the cell, at the zone-boundary point q = (1, 0, 0), is 69 cm⁻¹, with 53% of its kinetic energy on O (28% on O3 and 15% on O2), 24% on Ti and 23% on Mg (17% on Mg2).", "A separate calculation of its harmonic spectrum, by frozen waves, found no imaginary mode at its own wavevectors."]}, "run_times": {"this_property": ["Drawing of randomly displaced supercells: 4 s on 4 vCPUs (Intel Xeon).", "r²SCAN single point, 74 runs: from 9 s (72 atoms, 2×2×2 k-mesh) to 45 s (120 atoms, 2×2×2 k-mesh) on 16 vCPUs (AMD EPYC), summing to 22 min.", "r²SCAN DFPT permittivity and Born charges with their ground state (24 atoms, 36 k-points, further k-points of its own for the field's response): 28 s on 16 vCPUs (AMD EPYC).", "phono3py and FourPhonon, phonon Boltzmann transport with three-phonon scattering and randomly sampled four-phonon processes, after a fit of force constants to given forces (24 atoms, 294 three-phonon q-points): 7.4 min on 16 vCPUs (AMD EPYC).", "Together these used 8.1 vCPU-hours."]}}